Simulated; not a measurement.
{"formula": "Sb3AsS6", "space_group": "Pmc2_1", "property": "lattice thermal conductivity", "of": {"temperature_K": 300}, "method": {"name": "the phonons' Boltzmann equation with three-phonon, four-phonon and isotope scattering, and wave-like tunnelling between branches, on forces from r²SCAN+rVV10", "program": "The DFT code, phono3py 4.13 and FourPhonon 1.3, with our own scripts for the force constants", "known_error": "In our tests near 300 K, some in PBEsol, crystals that were too anharmonic for this method or had imaginary modes came out at 0.3 to 4 times the measured value."}, "notes": ["Sb and As are ordered here on sites with like surroundings, over which a real sample may mix them at random. The conductivity is the ordered model's. Scattering by disorder is left out, so the disordered alloy's may be several times lower, above all where it mixes unlike masses.", "An element's sites are numbered in the order in which the structure lists them.", "Wavevectors q are in the reciprocal axes of the conventional cell.", "The values leave out spin–orbit coupling.", "The remaining notes are on the crystal's structure and ground state.", "Without spin–orbit coupling, a narrow gap in r²SCAN+rVV10 of a compound of Sb, Te, Hg or Tl can be too wide as well as too narrow."], "caution": "Some of these results are doubtful; see the notes after them.", "structure": {"cell": {"a": 3.766, "b": 11.061, "c": 11.528}, "sites": [["Sb", "2a", 0, 0.0827, 0], ["Sb", "2a", 0, 0.2861, 0.3198], ["Sb", "2b", 0.5, 0.2232, 0.6129], ["As", "2b", 0.5, 0.4296, 0.9162], ["S", "2a", 0, 0.0628, 0.6706], ["S", "2a", 0, 0.3148, 0.8452], ["S", "2a", 0, 0.3834, 0.512], ["S", "2b", 0.5, 0.1324, 0.4167], ["S", "2b", 0.5, 0.1965, 0.0947], ["S", "2b", 0.5, 0.4495, 0.257]], "relaxed_in": "r²SCAN+rVV10", "starting_structure": "a calculated one from the Materials Project"}, "values": {"conductivity_W_per_m_K": null}, "ground_state": {"method": "r²SCAN+rVV10", "program": "dft", "energy_above_hull_meV_per_atom": 20, "magnetic_order": "none"}, "notes_on_the_results": {"notes": ["The conductivity isn't settled, since at 300 K the calculated widths of its phonons are on average 8.6% of their frequencies, and we trust this perturbation theory only up to 8%. The fitted force constants give no imaginary phonon.", "Much of the heat would pass by tunnelling between modes, which this method overestimates in a crystal of weakly bound layers, chains or molecules. The solution itself came to 1.14 W/(m K), as a mean over directions. That and the figures below may be far off, and count as no values. In our tests, crystals that were too anharmonic mostly came out at 0.4 to 0.9 times their measured conductivities, but CuI at 4 times. The force constants were fitted to the forces in 70 randomly displaced supercells, with Born charges found by perturbation theory with r²SCAN.", "By direction, the solution came to 2.23 W/(m K) along a, 0.71 along b and 0.48 along c. The lowest isn't settled, since much of it is tunnelling between modes, which this method overestimates across weakly bound layers or chains. The middle principal value, 0.71, may be too high, since 42% of it is tunnelling between modes, which this method overestimates across weakly bound chains or molecules.", "The heat capacity is 1.61 MJ/(m³ K). In displacements as large as classical thermal motion's, the cubic forces are 18% of the harmonic ones. The strongest bonds set that figure, which says little of a loosely held atom. Over all the modes, most of which carry little heat, the phonons' widths are on average 8.6% of their frequencies. Four-phonon collisions make 15% of the scattering of those that carry the heat.", "Half of the heat is carried by phonons below 32 cm⁻¹, and nine tenths below 103, in a spectrum that reaches 367. Half is carried by free paths of over 16 nm, in modes that hold 0.57% of the heat capacity. Half is carried by phonons that are faster than 1.8 km/s, and half by those that live longer than 11 ps. These medians follow whichever modes still carry the heat, so more scattering can raise them.", "By frequency, in steps of 20 cm⁻¹ from zero, the shares of the heat are 29, 36, 11, 8, 5, 3, 2 and 2%, with 4% above 160. By branch, counted from the lowest at each wavevector, the first 6 carry 25, 17, 17, 5, 5 and 3%, and the other 54 together 28%.", "These are the 8 modes with the largest shares of the heat on this mesh of 325 wavevectors, each with its number of equivalent wavevectors, its frequency, speed and lifetime, and their joint share: branch 3 at q = (1/13, 0, 1/5), ×4, 34 cm⁻¹, 3.7 km/s, 14 ps, 4.2%; branch 1 at q = (1/13, 0, 0), ×2, 11 cm⁻¹, 2.3 km/s, 54 ps, 4.1%; branch 3 at q = (1/13, 0, 0), ×2, 32 cm⁻¹, 4.2 km/s, 13 ps, 3.3%; branch 2 at q = (1/13, 0, 0), ×2, 18 cm⁻¹, 2.7 km/s, 28 ps, 2.8%; branch 3 at q = (0, 0, 1/5), ×2, 14 cm⁻¹, 2.3 km/s, 44 ps, 2.6%; branch 2 at q = (1/13, 0, 1/5), ×4, 20 cm⁻¹, 2.4 km/s, 20 ps, 2.6%; branch 1 at q = (0, 1/5, 0), ×2, 12 cm⁻¹, 1.9 km/s, 56 ps, 2.5%; branch 1 at q = (1/13, 0, 1/5), ×4, 15 cm⁻¹, 2.0 km/s, 27 ps, 2.4%. The modes nearest Γ also stand for the longer waves that the mesh misses, so their shares, and those of the lowest frequencies, depend on the mesh. The four-phonon rates are sampled at random, so the lifetime and share of a mode that is scattered mostly that way can be far off.", "It would be 16% higher without four-phonon scattering, the same with one isotope of each element, and 1% lower by relaxation times, which treat every collision as resisting the flow. Tunnelling between modes gives 30% of it, or 0.34 W/(m K), which is left out of the shares of the heat above. Our own correction for the longest sound waves, which phono3py's mesh samples poorly, gives 12% of the conductivity. In grains of 100 nm, whose walls scatter every phonon, it is 0.95 W/(m K), or 83% as much. Of the heat in those grains, tunnelling aside, half is carried below 37 cm⁻¹ and nine tenths below 119, and the lowest three branches carry 48%. Tunnelling isn't calculated again for the mean values without four-phonon scattering, with one isotope of each element and in grains, but is held at 0.34 W/(m K).", "By the fitted force constants, the lowest optical mode at Γ is 28 cm⁻¹, moving the atoms mostly along a, with 74% of its kinetic energy on Sb (34% on Sb3 and 31% on Sb2) and 18% on S; and the lowest mode of the waves that double the cell, at q = (0, 0, 1/2), is 19 cm⁻¹, moving the atoms mostly along a, with 66% of its kinetic energy on Sb (26% on Sb3 and 25% on Sb2), 23% on S and 11% on As. Under 40 cm⁻¹ the fit can be off by tens of cm⁻¹, and can hide a weak instability.", "At 300 K its phonons are strongly damped. Heat then also shifts their frequencies, which is left out, and can change the value by a third or more.", "A separate calculation of its harmonic spectrum, by frozen waves, found no imaginary mode at its own wavevectors."]}, "run_times": {"this_property": ["Drawing of randomly displaced supercells: 2 s on 4 vCPUs (AMD EPYC).", "r²SCAN+rVV10 single point, 74 runs: from 14 s (60 atoms, 2×2×2 k-mesh) to 62 s (100 atoms, 4 k-points) on 16 vCPUs, summing to 32 min.", "r²SCAN DFPT permittivity and Born charges with their ground state (20 atoms, 48 k-points, further k-points of its own for the field's response): 6 s on one H100 GPU.", "phono3py and FourPhonon, phonon Boltzmann transport with three-phonon scattering and randomly sampled four-phonon processes, after a fit of force constants to given forces (20 atoms, 325 three-phonon q-points): 5.5 min on 16 vCPUs (AMD EPYC).", "Together these used 10 vCPU-hours and 6 s of an H100."]}}